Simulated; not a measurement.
{"material": "amorphous Si₂₉Ge₈Se₆₃", "family": "selector and phase-change alloys", "design": {"base": "Se", "second": "Ge", "second_percent": 8, "third": "Si", "third_percent": 29, "fourth": null, "fourth_percent": 0}, "nominal_atomic_percent": {"Ge": 8.0, "Se": 63.0, "Si": 29.0}, "method": "A learned potential (a NEP) cooled 6 melts of about 100 atoms (starting temperature 1200 K) at 0.7 K/ps, under 0.3 GPa, and another, PET-MAD, annealed them. r²SCAN+rVV10 then relaxed each glass's atoms and volume at 0 K. The melts were cooled under a load, which was chosen to bring six trial glasses near their measured densities. So fast a quench leaves more disorder than a real glass has, and the composition may really crystallise or unmix. VASP then calculated the cells in r²SCAN+rVV10 at one k-point, without spin. A cell counts as relaxed if no force is over 0.15 eV/Å. A learned potential proposes how the ions follow a strain or a field, and directions in which it slides are pinned. That can leave one cell's modulus a fifth too high. The moduli are Voigt's averages, an upper bound. Neighbours are counted within 0.4 Å of the sum of their covalent radii but not across four-membered rings, and their means are over the atoms. The mean bond length averages each kind of bond's median. The formation energy is from the elements' crystals and molecules, whose runs had their own cutoff and k-meshes, with no correction. The electrons' responses are plain r²SCAN's. The spectrum is of independent electrons on a finer mesh, with the empty bands raised by HSE06's shift. Tauc's line is fitted where α is 100,000 to 400,000 per cm. The index is at 1550 nm, from that spectrum alone. The index leaves out the defects' absorption, below the Tauc gap or under 0.25 eV in r²SCAN. A nearly gapless cell's index can be a fifth from the others'.", "check_against_measurements": {"summary": "Against measurements on chalcogenide films and glasses, this method's mean error, and its root-mean-square error in a change, were: density 3% low and 4% (32 cases, and 1 with no value); Young's modulus 14% low and 20% (32 cases); index 7% high and 11% (18 cases); dielectric constant κ 4% high and 24% (8 cases, and 2 with no value); Tauc gap 22% low and 29% (27 cases). Over amorphous materials of all sorts, they were 1% high and 2% for 50 bond lengths, and 1% high and 13% for 53 coordination numbers. Between like materials the Tauc gap did no better than predicting no change. There were too few cases to judge dielectric constant κ. No formation energy or thermal conductivity was compared.", "properties": {"density": {"bar": "met", "least_change_taken_as_resolved": "10%"}, "Young's modulus": {"bar": "missed, with an error in a change of 20%, against a bar of 13% and 44% for predicting no change", "least_change_taken_as_resolved": "22%"}, "refractive index": {"bar": "missed, with an error in a change of 11%, against a bar of 3.5% and 22% for predicting no change", "least_change_taken_as_resolved": "13%"}, "mean bond length": {"bar": "missed, with an error in a change of 2.7% among films, against a bar of 2% and 22% for predicting no change", "least_change_taken_as_resolved": "4%"}, "mean coordination number": {"bar": "missed, with an error in a change of 13% (15% among films), against a bar of 10% and 69% for predicting no change", "least_change_taken_as_resolved": "17%"}}, "failed": {"Tauc gap, between like materials": "an error in a change of 29%, against a bar of 9% and 24% for predicting no change"}}, "remarks": ["Tauc's line is fitted to the cells' mean r²SCAN spectrum of independent electrons, raised by that much, where α is 100,000 to 400,000 cm⁻¹."], "density_g_per_cm3": {"mean": 3.383, "standard_error": 0.038, "cells": 6}, "youngs_modulus_gpa": {"mean": 12.732, "standard_error": 0.923, "cells": 6}, "refractive_index": {"mean": 2.217, "standard_error": 0.019, "cells": 4}, "static_dielectric_constant": {"mean": 6.858, "standard_error": 0.265, "cells": 4}, "tauc_gap_ev": {"mean": 2.258, "standard_error": 0.036, "cells": 4}, "mean_coordination": {"mean": 2.717, "standard_error": 0.006, "cells": 6}, "mean_bond_length_angstrom": {"mean": 2.331, "standard_error": 0.003, "cells": 6}, "formation_energy_ev_per_atom": {"mean": -0.348, "standard_error": 0.002, "cells": 6}, "reuss_lower_bound_on_youngs_modulus_gpa": 9.344, "neighbours": {"Ge": {"Ge": {"number": 0.25, "median_distance_angstrom": 2.573}, "Se": {"number": 2.708, "median_distance_angstrom": 2.516}, "Si": {"number": 0.167, "median_distance_angstrom": 2.426}}, "Se": {"Ge": {"number": 0.344, "median_distance_angstrom": 2.516}, "Si": {"number": 1.733, "median_distance_angstrom": 2.29}}, "Si": {"Ge": {"number": 0.046, "median_distance_angstrom": 2.426}, "Se": {"number": 3.764, "median_distance_angstrom": 2.29}, "Si": {"number": 0.184, "median_distance_angstrom": 2.347}}}, "spectrum": {"note": "Near and below the gap it includes the defect states that so fast a quench leaves.", "photon_energy_ev": [1.3, 1.8, 2.3, 2.8, 3.3, 3.8, 4.3, 4.8, 5.3], "epsilon_2": [0.0, 0.013, 0.308, 0.736, 1.96, 3.149, 4.258, 5.332, 6.17]}, "notes_on_the_results": {"remarks": ["HSE06's highest filled and lowest empty levels at Γ, which may be a defect's, lie 2.02, 1.97, 1.85, 1.76 eV apart in the cells. It puts the six levels on each side of the gap 0.53 eV further apart, on average, than r²SCAN does.", "The cells' own indices are 2.225, 2.250, 2.232, 2.161, and those cells' mean density is 3.412 g/cm³."]}, "run_times": ["melt and quench on a learned NEP in LAMMPS, and an anneal on PET-MAD-S 1.6, 6 runs (100 atoms): 942 to 972 s each on 4 vCPUs (AMD EPYC).", "r²SCAN+rVV10 relaxation in VASP, 6 runs (100 atoms): 498 to 2,041 s each on 16 vCPUs (AMD EPYC, Intel Xeon).", "r²SCAN response to a field in VASP, 4 runs (100 atoms): 1,126 to 1,558 s each on 16 vCPUs (AMD EPYC, Intel Xeon).", "r²SCAN+rVV10 force constants in VASP, 4 runs (100 atoms): 543 to 1,354 s each on 16 vCPUs (AMD EPYC).", "r²SCAN+rVV10 elastic constants in VASP, 6 runs (100 atoms): 1,027 to 1,638 s each on 16 vCPUs (AMD EPYC, Intel Xeon).", "HSE06 levels in VASP, 4 runs (100 atoms): 160 to 232 s each on 16 vCPUs (AMD EPYC, Intel Xeon).", "r²SCAN optical spectrum in VASP, 4 runs (100 atoms): 464 to 737 s each on 16 vCPUs (AMD EPYC, Intel Xeon)."]}